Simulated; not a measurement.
{"formula": "NaInSi2O6", "space_group": "C2/c", "property": "band gap", "method": {"name": "HSE06, without phonons or spin–orbit coupling, but for the values that name the coupling", "program": "dft"}, "notes": ["HSE06's band edges were sought on its k-mesh, at points where the ground state's bands lie at or near their edges, and where its own levels pointed to a narrower gap. So a place that symmetry doesn't fix is usually taken from those bands, and is only rough.", "Coordinates of k are in the reciprocal axes of the conventional cell."], "values": {"band_gap_eV": 5.59, "gap_type": "indirect", "valence_top_at": "near k = (0, 0.52, 0)", "conduction_bottom_at": "Γ", "least_direct_gap_eV": 5.72, "least_direct_gap_at": "Γ", "band_gap_with_spin_orbit_eV": 5.59}, "structure": {"cell": {"a": 9.934, "b": 9.136, "c": 5.382, "beta": 107.46}, "sites": [["Na", "4e", 0, 0.198, 0.25], ["In", "4e", 0, 0.605, 0.25], ["Si", "8f", 0.208, 0.0864, 0.7497], ["O", "8f", 0.1198, 0.4196, 0.1538], ["O", "8f", 0.1425, 0.2455, 0.6792], ["O", "8f", 0.1509, 0.011, 0.9783]], "relaxed_in": "r²SCAN", "starting_structure": "a calculated one from the Materials Project"}, "ground_state": {"method": "r²SCAN", "program": "dft", "energy_above_hull_meV_per_atom": 0, "band_gap_eV": 4.49, "magnetic_order": "none"}, "notes_on_the_results": {"notes": ["Spin–orbit coupling doesn't change the gap in r²SCAN on this structure, and so is taken not to change HSE06's."], "on_the_method": {"known_error": "In our tests on crystals other than halides to which it gave 4 to 6 eV, HSE06 missed 14 measured band gaps by 0.4 eV on average, nearly always too narrow, and 28 edges of absorption by as much, either way."}}, "run_times": {"this_property": ["HSE06 single point with band energies (20 atoms, 24 k-points, bands at 4 k-points): 25 s on 16 vCPUs (AMD EPYC).", "r²SCAN+SOC single point with band energies (20 atoms, 40 k-points, with a search for the band edges over many further k-points): 16 s on 16 vCPUs (AMD EPYC).", "Together these used 11 vCPU-minutes.", "Of these, the runs added for a study of the band edges with spin–orbit coupling (methods run: r²SCAN+SOC) used 4.3 vCPU-minutes.", "A calculation may also rest on runs that weren't added for it."]}}